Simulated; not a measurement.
{"formula": "La4V5Si4O22", "space_group": "P-1", "property": "band gap and magnetic moments under pressure", "method": {"name": "r²SCAN+U (U = 1 eV on V), from cells of slightly less and more volume with the shape and atoms relaxed, at 0 K", "program": "dft", "known_error": "In our tests of r²SCAN on nine mostly stiff crystals without moments, the gap's dE/d ln V was on average 1.0 eV from the measured one and its dE/dP 7 meV per GPa, though a soft crystal's error per GPa can be many times that, and those tests say nothing of a magnet's slopes."}, "notes": ["The remaining notes are on the crystal's structure and ground state.", "In our tests on oxides, the gap in r²SCAN with a U missed measured ones by 0.5 eV on average, and was about as often too wide as too narrow.", "r²SCAN+U can choose the wrong magnetic order, or give one to a crystal that really has none.", "With a U, an order of the d orbitals can distort a crystal far more than it really does."], "caution": "Some of these results are doubtful; see the notes after them.", "structure": {"cell": {"a": 5.643, "b": 7.293, "c": 11.143, "alpha": 80.27, "beta": 89.89, "gamma": 67.6}, "sites": [["La", "2i", 0.1386, 0.714, 0.2578], ["La", "2i", 0.4241, 0.1439, 0.2521], ["V", "1a", 0, 0, 0], ["V", "1b", 0, 0, 0.5], ["V", "1c", 0, 0.5, 0], ["V", "1d", 0.5, 0, 0], ["V", "1e", 0.5, 0.5, 0], ["Si", "2i", 0.2024, 0.5918, 0.7306], ["Si", "2i", 0.3621, 0.2771, 0.5431], ["O", "2i", 0.0127, 0.4487, 0.1837], ["O", "2i", 0.0777, 0.8202, 0.6593], ["O", "2i", 0.1503, 0.6991, 0.0139], ["O", "2i", 0.1991, 0.1334, 0.5808], ["O", "2i", 0.2363, 0.0431, 0.8705], ["O", "2i", 0.2629, 0.4317, 0.6392], ["O", "2i", 0.2752, 0.9577, 0.1279], ["O", "2i", 0.3169, 0.3805, 0.4032], ["O", "2i", 0.3358, 0.8541, 0.4117], ["O", "2i", 0.361, 0.2879, 0.0197], ["O", "2i", 0.4627, 0.5489, 0.8105]], "relaxed_in": "r²SCAN+U (U = 1 eV on V)", "starting_structure": "a calculated one from the Materials Project"}, "values": {"gap_slope_with_pressure_meV_per_GPa": null, "gap_slope_with_log_volume_eV": null, "least_direct_gap_slope_with_log_volume_eV": -0.57, "log_moment_slope_with_log_volume": 0.11, "hydrostatic_bulk_modulus_GPa": 163}, "ground_state": {"method": "r²SCAN+U", "program": "dft", "energy_above_hull_meV_per_atom": 0, "band_gap_eV": 0.37, "magnetic_order": "ferromagnetic", "kind_of_order_is_decided_in_this_method": false}, "notes_on_the_results": {"notes": ["With 1% less and more volume (steps of 0.01 in ln V), and the shape and atoms relaxed, in the same magnetic order, the pressure changes by +1.67 and −1.59 GPa, which is a bulk modulus of 163 GPa. Each 1% of volume changes a by 0.37%, b by 0.35% and c by 0.28%, and the angles too.", "The r²SCAN+U gap changes by −6 meV when squeezed and by −1 meV when stretched. Those make no single slope, as the bottom of the conduction bands moves to another k-point when stretched. The squeezed side alone gives a dE/d ln V of 0.61 eV and the stretched side −0.09, and neither counts as a result.", "The least direct gap changes by +5 meV when squeezed and by −6 meV when stretched, so its dE/d ln V is −0.57 eV and its dE/dP is 3.5 meV per GPa.", "The integral of the spin density's size, which is 0.28 μB per atom, changes by −0.11% when squeezed and by +0.11% when stretched, so d ln m/d ln V is 0.11. The net moment doesn't change.", "A slope of under 1 eV in the volume is within the method's error, so even its sign is unsure.", "The remaining notes are on the crystal's structure and ground state.", "The crystal's relaxation began in space group C2/m with 35 atoms in the primitive cell, and didn't keep that symmetry.", "The magnetic order is undecided, since the lowest states are too close to rank with confidence."]}, "run_times": {"this_property": ["r²SCAN+U relaxation in a fixed cell, 9 runs (35 atoms, 105 k-points, spin-polarised): from 2.2 min (3 steps) to 6.4 min (8 steps) on 16 vCPUs (AMD EPYC), summing to 41 min.", "r²SCAN+U single point with band energies, 3 runs (35 atoms, 105 k-points, spin-polarised): from 78 s to 1.7 min (both of those: bands at 31 k-points) on 16 vCPUs (AMD EPYC), summing to 4.6 min.", "Together these used 12 vCPU-hours."]}}